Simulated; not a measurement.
{"formula": "AgIn2AsS2", "space_group": "I-4m2", "property": "point defect", "of": {"defect": "C on As's site"}, "method": {"name": "HSE06 supercell at one k-point, with the atoms held where r²SCAN+rVV10 left them after a search in PBEsol, and corrected for its size", "program": "VASP 6.6.1, with our DFT code for the band gap and the permittivities, and pydefect 0.10.1 for the correction"}, "notes": ["Charges from +1 to −1 were calculated, in a supercell of 54 atoms whose images lie 12.5 Å apart. There, at one mean-value k-point, away from Γ, VASP relaxed nine defect structures with PBEsol, and then, with r²SCAN+rVV10, the best at each charge that the defect held. A relaxation stops, often at its first step in the second functional, once it is predicted to gain under 4 meV more in the first or 8 meV in the second, and that gain is counted. One that runs out of steps may have up to 50 meV left. The size correction (after Kumagai and Oba) uses a static permittivity of 9.9 to 12.2 by axis, from our DFT code's perturbation theory with r²SCAN. That functional gives this crystal a direct gap of only 0.28 eV, so the permittivity is a rough one, from a coarse k-mesh that avoids the points of high symmetry.", "Only the nearest neighbours are listed, so longer bonds may be left out.", "A shallow level's depth isn't the hybrid's own, since the model takes its mass and permittivity from the study in r²SCAN.", "The remaining notes are on the crystal's structure and ground state.", "r²SCAN+rVV10 puts Cu's and Ag's filled d levels too high, so such a compound's gap is typically 0.6 to 1.1 eV too narrow, and can close."], "caution": "Some of these results are doubtful; see the notes after them.", "structure": {"cell": {"a": 4.153, "c": 17.762}, "sites": [["Ag", "2a", 0, 0, 0], ["In", "4e", 0, 0, 0.3378], ["As", "2c", 0, 0.5, 0.25], ["S", "4f", 0, 0.5, 0.5826]], "relaxed_in": "r²SCAN+rVV10", "starting_structure": "a calculated one, made by putting other elements into a structure from the Materials Project or the Crystallography Open Database and relaxing it with the learned potential PET-OMat"}, "values": {"host_band_gap_eV": 0.8, "stable_charges": [0, -1], "transition_levels": [{"charges": "0/-1", "above_valence_band_eV": 0.06, "below_conduction_band_eV": 0.74, "kind": "shallow acceptor"}]}, "ground_state": {"method": "r²SCAN+rVV10", "program": "our DFT code", "energy_above_hull_meV_per_atom": 54, "magnetic_order": "none"}, "notes_on_the_results": {"notes": ["VASP then ran HSE06 on two of the defect's structures and on the perfect cell, with the atoms held. Those are the states that were stable in r²SCAN or might become so, and the hybrid hasn't tested any other charge. The valence-band top is the perfect cell's highest level, moved by r²SCAN's step from its k-point to the true top, and the gap of 0.8 eV is HSE06's by our DFT code.", "As the Fermi level rises through the gap, the defect's charge goes from 0 to −1. (0/−1) is shallow: no deeper state of its hole was found, and a hydrogen-like model with a calculated band mass of 0.53 free-electron masses binds it by roughly 0.056 eV. No positive state was found to be stable in the gap.", "Counting from the valence-band top, the study from r²SCAN+rVV10's energies, in the same gap, has (0/−1) shallow, about 0.056 eV from the valence-band top by a hydrogen-like model.", "At a charge of −1, it has 4 In at 2.21 Å, where As had 4 In at 2.60 Å.", "In HSE06 some of the charge is in a band at a charge of 0, so that state is left out.", "These further numbers aren't settled. A state at a charge of 0 isn't counted, since some of the charge is in a band. If it is counted, then by HSE06's own states, at 0 and −1, (0/−1) lies 0.01 eV above the valence-band top. The energy of so spread a hole depends on the cell. At its one k-point, the perfect crystal's highest filled level lies 0.20 eV below the valence-band top, and the hole gains up to 0.09 eV by exchange with itself."], "on_the_method": {"known_error": "Only two deep acceptors' levels were checked, which were 0.06 and 0.13 eV deeper than measured."}}, "run_times": {"this_property": ["Our DFT code, r²SCAN single point, 2 runs (6 atoms): 6 s (64 k-points) and 10 s (243 k-points) on 4 vCPUs (Intel Xeon).", "Our DFT code, r²SCAN single point with band energies, 3 runs (6 atoms, 144 k-points): from 9 s (bands at 3 k-points) to 32 s (bands at 87 k-points) on 4 vCPUs, summing to 57 s.", "Our DFT code, HSE06 single point, 2 runs (6 atoms, 147 k-points): 35 to 60 s each on 16 vCPUs (AMD EPYC).", "Our DFT code, HSE06 single point with band energies (6 atoms, 147 k-points, bands at 3 k-points): 84 s on 16 vCPUs (AMD EPYC).", "Our DFT code, r²SCAN single point with band energies (6 atoms, 147 k-points, bands at 4 k-points): 7 s on 4 vCPUs (AMD EPYC).", "Our DFT code, r²SCAN DFPT permittivity and Born charges with their ground state (6 atoms, 64 k-points): 3.4 min on 4 vCPUs (AMD EPYC).", "Our DFT code, r²SCAN DFPT Γ-point phonons with their ground state (6 atoms, 64 k-points): 12 min on 4 vCPUs (AMD EPYC).", "pydefect, finite-size charge corrections, 9 runs: 2 s each on 4 vCPUs (AMD EPYC), summing to 18 s.", "Its runs, timed or not, include those on the perfect crystal, and the semilocal search for the defect's structures."]}}